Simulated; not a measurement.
{"formula": "Ag2Cr2PS6", "space_group": "C2/m", "property": "electric field gradients and quadrupole couplings", "method": {"name": "r²SCAN", "program": "dft", "known_error": "In our tests on 74 crystals, none a known magnet or with a U, 83 quadrupole couplings lay typically 10% from the measured ones, but small ones can be far off, and in four salts with nearly degenerate d orbitals Fe's Mössbauer splittings were mostly 1.6 to 3 times too large."}, "notes": ["The gradients are for atoms at rest. Vzz is the tensor's principal value of largest size. A coupling is the size of eQVzz/h, for the isotope's tabulated quadrupole moment Q (Stone, IAEA, INDC(NDS)-0833, 2021). A site's number counts its element's sites in the structure's order.", "The gradients are those of the magnetic state, whose order, uneven filling of the orbitals or slight distortion can give a site a gradient or an asymmetry that the structure's symmetry forbids. Where it makes a site's atoms differ, the largest is given. An NQR line leaves out the hyperfine field of that order, which would split it.", "The remaining notes are on the crystal's structure and ground state.", "r²SCAN can choose the wrong magnetic order, or give one to a crystal that really has none."], "caution": "The crystal's structure or ground state is in some doubt; see the notes after the results.", "values": {"sites": {"Ag": {"Vzz_1e21_V_per_m2": -17.6, "asymmetry": 0.12}, "Cr": {"Vzz_1e21_V_per_m2": 2.04, "asymmetry": 0.46, "isotope": "53Cr", "quadrupole_coupling_size_MHz": 7.41, "highest_NQR_line_MHz": 3.84}, "P": {"Vzz_1e21_V_per_m2": -1.08, "asymmetry": 0.2}, "S1": {"Vzz_1e21_V_per_m2": 9.24, "asymmetry": 0.06, "Vzz_axis": "towards a neighbouring P", "isotope": "33S", "quadrupole_coupling_size_MHz": 15.5, "highest_NQR_line_MHz": 7.75}, "S2": {"Vzz_1e21_V_per_m2": 6.66, "asymmetry": 0.78, "Vzz_axis": "towards a neighbouring P", "isotope": "33S", "quadrupole_coupling_size_MHz": 11.2, "highest_NQR_line_MHz": 6.13}}}, "structure": {"cell": {"a": 6.021, "b": 10.37, "c": 6.864, "beta": 90.17}, "sites": [["Ag", "4g", 0, 0.1437, 0], ["Cr", "4h", 0, 0.337, 0.5], ["P", "2c", 0, 0, 0.5], ["S", "4i", 0.3233, 0, 0.6872], ["S", "8j", 0.1633, 0.1642, 0.3169]], "relaxed_in": "r²SCAN", "starting_structure": "a calculated one from the Alexandria database"}, "ground_state": {"method": "r²SCAN", "program": "dft", "energy_above_hull_meV_per_atom": 80, "magnetic_order": "antiferromagnetic"}, "notes_on_the_results": {"notes": ["By Löwdin's projections, S1's p orbital along the axis of Vzz holds 1.35 electrons, and the two across it 1.63 each on average; S2's p orbital along the axis of Vzz holds 1.41 electrons, and the two across it 1.62 each on average. These counts move charge from anions to cations, so they compare only between sites with like neighbours, and to about 0.03 electron. In our tests such counts followed large changes of a gradient, but not always those of about 10%.", "The remaining notes are on the crystal's structure and ground state.", "Without a U, the gap in r²SCAN of a compound with moments on an open d shell can be several times too narrow."]}, "run_times": {"this_property": ["r²SCAN single point with electric field gradients (22 atoms, 96 k-points, spin-polarised): 23 s on 16 vCPUs (AMD EPYC).", "r²SCAN single point (22 atoms, 96 k-points, spin-polarised): 32 s on 16 vCPUs (AMD EPYC).", "Together these used 15 vCPU-minutes."]}}